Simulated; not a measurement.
{"formula": "CrP", "space_group": "Pnma", "property": "magnetic ordering temperature, exchange couplings and magnons", "method": {"name": "r²SCAN linear response, with a classical Monte Carlo", "program": "The DFT code and UppASD 6.0.2"}, "notes": ["The spins are turned slightly, with all the electrons free to relax, and the energy is mapped on E = −Σ J e·e over pairs of unit vectors, so a positive J favours parallel spins.", "The model leaves out anisotropy, which can hold a collinear order against a small gain.", "The Curie–Weiss temperature is much rougher than an ordering temperature, and can have the wrong sign where couplings compete.", "A coupling's neighbours are the number of such pairs that an atom of its first site has, on average.", "The remaining notes are on the crystal's structure and ground state.", "A non-collinear magnetic order, of which none was calculated, may be lower.", "r²SCAN can give a metal moments that are too large, or that the real one lacks, and can choose the wrong order."], "caution": "Some of these results are doubtful; see the notes after them.", "structure": {"cell": {"a": 5.367, "b": 3.481, "c": 5.963}, "sites": [["Cr", "4c", 0.0123, 0.25, 0.2078], ["P", "4c", 0.1995, 0.25, 0.5785]], "relaxed_in": "r²SCAN", "starting_structure": "a calculated one from the Materials Project"}, "values": {"neel_temperature_K": null, "mean_field_temperature_K": null, "curie_weiss_temperature_K": 414, "model_keeps_the_order": false, "magnon_bandwidth_meV": null, "mean_spins_with_what_they_induce_μB": {"Cr": 2.3}, "chief_couplings": [{"pair": "Cr–Cr", "distance_Å": 2.73, "neighbours": 2, "spins": "opposed", "J_meV": 5.3}, {"pair": "Cr–Cr", "distance_Å": 3.03, "neighbours": 2, "spins": "opposed", "J_meV": -70.4}, {"pair": "Cr–Cr", "distance_Å": 3.48, "neighbours": 2, "spins": "parallel", "J_meV": 10.8}, {"pair": "Cr–Cr", "distance_Å": 3.9, "neighbours": 2, "spins": "opposed", "J_meV": 11.6}, {"pair": "Cr–Cr", "distance_Å": 4.29, "neighbours": 4, "spins": "parallel", "J_meV": 7.6}, {"pair": "Cr–Cr", "distance_Å": 4.42, "neighbours": 4, "spins": "opposed", "J_meV": -4.2}, {"pair": "Cr–Cr", "distance_Å": 4.46, "neighbours": 4, "spins": "parallel", "J_meV": 14.4}, {"pair": "Cr–Cr", "distance_Å": 5.37, "neighbours": 2, "spins": "parallel", "J_meV": 11.0}]}, "ground_state": {"method": "r²SCAN", "program": "dft", "energy_above_hull_meV_per_atom": 0, "magnetic_order": "antiferromagnetic"}, "notes_on_the_results": {"notes": ["In this calculation it is a metal.", "All of one atom's couplings add up to: Cr +241 meV. In such a sum each counts as positive where it favours this order. The model fades them out between 12 and 24 Å, and each sum is of the faded ones, though the chief couplings are given whole. In the model, parallel spins lie 67 meV per spin above this order, with the structure held.", "Cooled in UppASD, the model ends in a spiral or canted state, 2.8 meV per spin below this order. That gain is 2.3% of the cooled state's energy. In that state the Cr–Cr pairs at 3.90 Å that are opposed in this order have a mean cosine of −0.10, and the Cr–Cr pairs at 7.01 Å that are opposed in this order have a mean cosine of −0.45.", "In a classical Monte Carlo (UppASD) the cooled state orders at 623 K, against 950 K in mean field. Since that state isn't the collinear order that was calculated, neither of its temperatures is given as a value. Couplings from small turns may not hold so far from the calculated order, so they suggest only that turning some spins would lower it.", "The response is on a k-mesh of 882 points, with a smearing of 0.1 eV.", "A metal's distant couplings converge slowly. In our test on 142 metals of up to 16 atoms, by the force theorem, a k-mesh 1.5 times as fine, with the couplings faded out by 36 Å, changed the mean-field temperature by a median 1%. It changed those stiffnesses and magnon speeds that we would give as values by a median 3%, and one in ten by over 14%, and it reversed the order's stability against small turns in 9 of the metals.", "The remaining notes are on the crystal's structure and ground state.", "Learned potentials relaxed some other structures of this formula and put them higher, and DFT didn't calculate them, so one may still be lower."]}, "run_times": {"this_property": ["r²SCAN single point (8 atoms, 144 k-points, spin-polarised, light settings): 24 s on 4 vCPUs (Intel Xeon).", "r²SCAN single point with exchange couplings (8 atoms, 882 k-points, spin-polarised): 20 min on 8 vCPUs (Intel Xeon).", "UppASD, classical Heisenberg Monte Carlo temperature scan with the model's ground state (4 spins and 4,092 couplings per cell, supercells of some thousands of spins): 5.7 min on 4 vCPUs (AMD EPYC).", "Together these used 3.1 vCPU-hours."]}}